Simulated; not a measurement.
{"formula": "Ti3IrPtIn3", "space_group": "P-6", "property": "surface energy and work function", "of": {"face": "(1 1 -2 0)", "terminations": ["IrPt, with Ti at 0.65 Å beneath it as cut", "2 In, with In at 1.06 Å beneath it as cut"]}, "method": {"name": "r²SCAN on a slab", "program": "dft", "known_error": "In our r²SCAN tests on four faces of Fe and Ni, work functions were 0.25 to 1.0 eV too low, and Fe's mean surface energy matched measurement; other magnets' are untested."}, "notes": ["The slab was started in the crystal's magnetic order, and no other was tried at the face.", "The surface stress is rough: in our test on one face of a metal, it went from 0.8 to 1.9 N/m with the mesh and the thickness.", "The moments are sizes, for each element's outermost atoms, however deep those lie. Each is within a sphere whose radius is about 0.4 of its atom's shortest bond, so a change in that bond at the face changes the value by that alone.", "The cut breaks 15.5 Ti–In (3.00 to 3.05 Å), 5.2 In–In (3.02 to 3.04 Å), 5.2 Ir–In (2.89 to 2.91 Å), 5.2 Pt–In (2.87 Å), 5.2 Ti–Ir (2.67 Å) and 5.2 Ti–Pt (2.73 Å) bonds per nm², for the two new faces together.", "The slab's two sides differ, so its energy and stress are their means, and any pair of numbers is in the order of the terminations.", "The slab is bare and stoichiometric. A learned potential (PET-OMat) chose its cut and starting positions, from which r²SCAN relaxed it, with its middle held. A reconstruction may have been missed, and no other thickness was tried.", "The values leave out spin–orbit coupling."], "caution": "The crystal's structure or ground state is in some doubt; see the notes after the results.", "values": {"mean_surface_energy_J_per_m2": 1.6, "work_function_eV": [4.96, 4.31], "mean_tensile_surface_stress_averaged_over_directions_N_per_m": 2.4, "outer_atoms_move_out_from_slab_middle_A": [{"Pt": -0.17, "Ir": -0.1}, {"In": 0.03}], "moment_within_spheres_of_topmost_atoms_μB": [{"Ti": 0.11}, {"Ti": 0.76}], "their_moment_within_spheres_in_the_crystal_μB": [{"Ti": 0.34}, {"Ti": 0.37}]}, "structure": {"cell": {"a": 7.389, "c": 3.025}, "sites": [["Ti", "3j", 0.0744, 0.3245, 0], ["Ir", "1b", 0, 0, 0.5], ["Pt", "1d", "1/3", "2/3", 0.5], ["In", "3k", 0.4316, 0.3361, 0.5]], "relaxed_in": "r²SCAN", "starting_structure": "a calculated one from the Open Quantum Materials Database", "slab": {"atoms": 24, "thickness_A": 11.1, "surface_cell": {"a": 3.02, "b": 12.8, "gamma": 90.0}}}, "ground_state": {"method": "r²SCAN", "program": "dft", "energy_above_hull_meV_per_atom": 2, "magnetic_order": "ferrimagnetic", "kind_of_order_is_decided_in_this_method": false}, "notes_on_the_results": {"notes": ["Another cut of this face gives 1.65 J/m², as the mean of its two sides.", "The remaining notes are on the crystal's structure and ground state.", "DFT often gives a metal weak moments that the real one lacks, so this one's may not be real.", "In its magnetic order, a distortion strains the crystal by up to 0.3% and shifts atoms by up to 0.03 Å, which is averaged out in the structure that is given."]}, "run_times": {"this_property": ["The learned potential PET-OMat, first guess at the structure, which DFT may not use (8 atoms): 11 s on 4 vCPUs (AMD EPYC).", "The learned potential PET-OMat, screening and relaxations of candidate slabs, 3 runs (at most 96 atoms): from 50 s (1 face) to 2.9 min (10 faces) on 16 vCPUs (AMD EPYC), summing to 4.7 min.", "r²SCAN relaxation in a fixed cell, 6 runs (spin-polarised, cell with vacuum): from 1.7 min (16 atoms, 60 k-points, 6 steps) to 33 min (48 atoms, 24 k-points, 6 steps) on 16 vCPUs (Intel Xeon), summing to 62 min.", "r²SCAN single point, 12 runs (spin-polarised): from 59 s (8 atoms, 1,584 k-points) to 13 min (64 atoms, 40 k-points, cell with vacuum) on 16 vCPUs, summing to 56 min.", "Together these used 33 vCPU-hours.", "These runs were for 6 cuts of its faces together."]}}